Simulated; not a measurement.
{"formula": "Zn4NiSe5", "space_group": "P1", "property": "refractive index and optical absorption", "method": {"name": "r²SCAN by independent particles, moved to HSE06's gap, without excitons, local fields, phonons or spin–orbit coupling", "program": "dft", "known_error": "We have no test on magnets, and in our tests on 54 other crystals with direct gaps over 1.2 eV, it missed the refractive index measured below the gap by 3% on average."}, "notes": ["HSE06 can open a false gap in a magnetic chalcogenide, pnictide or intermetallic compound of V, Cr, Fe, Co or Ni that is really a metal, or make a real gap far too wide: in one of our tests three times the measured one.", "The onsets share the error of HSE06's gap. In our tests on 44 magnetic insulators of 3d metals, HSE06 missed the measured gap, mostly an edge of absorption, by 0.7 eV on average, and was usually too wide.", "The remaining notes are on the crystal's structure and ground state.", "r²SCAN can choose the wrong magnetic order, or give one to a crystal that really has none."], "caution": "Some of these results are doubtful; see the notes after them.", "structure": {"cell": {"a": 3.981, "b": 6.855, "c": 8.886, "alpha": 74.44, "beta": 78.04, "gamma": 74.89}, "sites": [["Zn", "1a", 0, 0, 0], ["Zn", "1a", 0.2065, 0.4008, 0.1955], ["Zn", "1a", 0.4155, 0.792, 0.4062], ["Zn", "1a", 0.6338, 0.1899, 0.6], ["Ni", "1a", 0.7809, 0.5853, 0.8073], ["Se", "1a", 0.0375, 0.2532, 0.7467], ["Se", "1a", 0.1904, 0.6549, 0.9414], ["Se", "1a", 0.4077, 0.0469, 0.1525], ["Se", "1a", 0.6151, 0.4464, 0.3476], ["Se", "1a", 0.824, 0.8356, 0.5599]], "relaxed_in": "r²SCAN", "starting_structure": "a guess, made by putting other elements into another crystal's structure, and relaxing or resizing it with learned potentials"}, "values": {"refractive_index_at_long_wavelengths": 2.52, "electronic_permittivity": 6.35, "refractive_index_at_589_nm": 2.9, "refractive_index_at_589_nm_by_polarisation": {"at 33° from c": 2.74, "at 21° from b": 2.82, "at 33° from a": 3.13}, "birefringence_at_long_wavelengths": 0.092, "birefringence_at_589_nm": 0.39, "abbe_number": null, "onset_of_direct_absorption_at_1_per_μm_eV": 2.02, "onset_above_band_gap_eV": 0.18, "onset_of_direct_absorption_at_10_per_μm_eV": 2.51, "direct_absorption_at_589_nm_per_μm": 3.1, "efficiency_of_an_ideal_solar_cell_0.5_μm_thick_by_direct_absorption_percent": 19.7}, "ground_state": {"method": "r²SCAN", "program": "dft", "energy_above_hull_meV_per_atom": 44, "magnetic_order": "antiferromagnetic"}, "notes_on_the_results": {"notes": ["Every transition is moved up by 1.33 eV, which makes the least direct gap 2.02 eV, as in HSE06. The band gap in HSE06 is 1.84 eV, and without phonons nothing is absorbed between the two.", "The transition across r²SCAN's least direct gap is weak: its Kane energy 2|p|²/m is 0.17 eV, as a mean over polarisations. The first transition at that point whose mean Kane energy is 1 eV or more lies 1.79 eV higher.", "Some polarisation reaches 1 per μm at 2.02 eV, and at 2.28 eV all of them do, a spread of 0.26 eV. The first polarisation lies at 50° from a and the last at 27° from c, 85° apart.", "Up to 9 eV, the mean ε₂, smoothed by 0.1 eV, has peaks of 3.9 at 2.9 eV and 12 at 7.3 eV.", "Light of 589 nm lies above the direct gap, so the index there is the real part of a complex one, which we haven't tested and which can change fast with the wavelength. The mean index rises by 0.0608 from 656 to 486 nm, for an Abbe number of 31.2, which doesn't count, since the crystal absorbs at or near those wavelengths.", "Sunlight (AM1.5G) offers 18.4 mA/cm² above the band gap of 1.84 eV, of which a film 500 nm thick on a mirror, with no reflection at its front, absorbs 13.9 by direct transitions. With only the radiative loss of a perfect absorber with that gap, a film's efficiency would be 19.7%. That is as uncertain as the absorption near the edge.", "The shift exceeds the gap that it corrects, so the strength of the absorption near the edge is uncertain. Where that absorption is strong, the index is uncertain too, even at long wavelengths. In a magnet one shift for all transitions is crude, and those within an ion's own shell, which colour many such crystals, are missing.", "The remaining notes are on the crystal's structure and ground state.", "The crystal's relaxation began in space group Cm with 10 atoms in the primitive cell, and didn't keep that symmetry.", "Without a U, the gap in r²SCAN of a compound with moments on an open d shell can be several times too narrow."]}, "run_times": {"this_property": ["HSE06 single point with band energies (20 atoms, 18 k-points, bands at 8 k-points, spin-polarised): 3.1 min on 16 vCPUs (AMD EPYC).", "r²SCAN single point with independent-particle optics (20 atoms, 96 k-points, 24-point k-mesh for the optics, 240 bands, k·p interpolation between the k-points, spin-polarised): 2.6 min on 16 vCPUs (AMD EPYC).", "r²SCAN single point with independent-particle optics (20 atoms, 96 k-points, 1 k-point for the optics, 39 empty bands, spin-polarised): 2.5 min on 16 vCPUs (AMD EPYC).", "Together these used 2.2 vCPU-hours."]}}